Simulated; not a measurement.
{"formula": "PbCePuO2", "space_group": "I4mm", "property": "band gap", "method": {"name": "HSE06, without phonons or spin–orbit coupling", "program": "dft", "known_error": "In our tests HSE06 left no gap in two magnets that are measured to have one of about 1 eV or more."}, "notes": ["The calculation keeps the crystal's symmetry, so it could miss a gap that needs orbitals or charges to order, or atoms to pair.", "The remaining notes are on the crystal's structure and ground state.", "r²SCAN leaves the 4f electron of trivalent Ce at the Fermi level, which can make an insulator a metal. A partly filled 4f shell has several states in r²SCAN, and a calculation can end in one that is up to 0.1 eV per atom above the lowest.", "A partly filled 5f shell has several states in r²SCAN, and a calculation can end in one that is up to 0.1 eV per atom above the lowest, with another gap and another ranking of the magnetic orders. In our tests, r²SCAN's volumes for metals with moments on plutonium ran from 6% too small to 10% too large.", "The ground state's moments on plutonium are the spins alone, without the orbital moments that spin–orbit coupling brings. The real moments on plutonium, and their order, may be quite different, and in many such metals they vanish.", "DFT can miss strong correlation in the 5f bands of plutonium, so the real states at the Fermi level may be quite different.", "Without a U, r²SCAN can turn an insulating oxide or halide with moments into a metal.", "r²SCAN can give a metal moments that are too large, or that the real one lacks, and can choose the wrong order."], "caution": "The crystal's structure or ground state is in some doubt; see the notes after the results.", "values": {"band_gap_eV": 0.0}, "structure": {"cell": {"a": 3.943, "c": 13.843}, "sites": [["Pb", "2a", 0, 0, 0], ["Ce", "2a", 0, 0, 0.3322], ["Pu", "2a", 0, 0, 0.6574], ["O", "4b", 0, 0.5, 0.2455]], "relaxed_in": "r²SCAN", "starting_structure": "a calculated one from the Alexandria database"}, "ground_state": {"method": "r²SCAN", "program": "dft", "energy_above_hull_meV_per_atom": 1, "band_gap_eV": 0.0, "band_gap_with_spin_orbit_eV": 0.0, "magnetic_order": "ferromagnetic", "kind_of_order_is_decided_in_this_method": false}, "notes_on_the_results": {"notes": ["Neither spin has a gap at the Fermi level in HSE06.", "The remaining notes are on the crystal's structure and ground state.", "The magnetic order is undecided, since an order that lay near or below parallel spins in rougher runs has no final run on this structure.", "A distortion to a lower symmetry shifts atoms by up to 0.02 Å, which is averaged out in the structure that is given.", "Spin–orbit coupling takes the ground state's density of states at the Fermi level from 0.92 to 0.57 per eV per atom. So large a change may come from a sharp peak, and is then unreliable."]}, "run_times": {"this_property": ["HSE06 single point with band energies, unfinished (5 atoms, 144 k-points, bands at 13 k-points, spin-polarised): 5.0 h on 16 vCPUs (Intel Xeon).", "PBEsol+U single point, with its SCF unconverged (5 atoms, 30 k-points, spin-polarised): 19 s on 4 vCPUs (AMD EPYC).", "PBEsol+U single point, 3 runs (5 atoms, 30 k-points, spin-polarised): 10 s to 2.0 min each on 4 vCPUs (AMD EPYC), summing to 3.1 min.", "PBEsol+U search for the lowest filling of the orbitals (5 atoms, 30 k-points, spin-polarised, light settings): 1.7 min on 4 vCPUs (AMD EPYC).", "HSE06 single point with band energies (5 atoms, 144 k-points, bands at 13 k-points, spin-polarised): 29 min on 16 vCPUs (Intel Xeon).", "Together these used 88 vCPU-hours."]}}